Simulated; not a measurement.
{"formula": "CaMg2Ag3", "space_group": "P4/mmm", "property": "Bader charges", "method": {"name": "r²SCAN, with Bader's analysis of the density", "program": "our DFT code", "known_error": "In our tests on over 100 crystals, our DFT code's and VASP's mean charges of an element differed by 0.01 e in the median, and by about 0.3 e at most, in perchlorates, where our DFT code's match a calculation with all the electrons."}, "notes": ["A Bader charge is not an oxidation state: in a salt it's usually smaller, and in an alloy it also counts how the atoms share the space.", "Our own script averages the atoms' charges, and gives any maximum of the density on a bond between two like atoms of a non-metal or metalloid to those atoms.", "Electrons between the atoms, as in an electride, count as an atom's unless the density has a maximum there."], "values": {"mean_charges_e": {"Ca": 1.33, "Mg": 1.53, "Ag": -1.46}, "mean_basin_volumes_Å3": {"Ca": 14.7, "Mg": 6.7, "Ag": 31.3}}, "structure": {"cell": {"a": 3.44, "c": 10.309}, "sites": [["Ca", "1a", 0, 0, 0], ["Mg", "2g", 0, 0, 0.3449], ["Ag", "1d", 0.5, 0.5, 0.5], ["Ag", "2h", 0.5, 0.5, 0.2017]], "relaxed_in": "r²SCAN", "starting_structure": "a calculated one from the Alexandria database"}, "ground_state": {"method": "r²SCAN", "program": "our DFT code", "energy_above_hull_meV_per_atom": 33, "magnetic_order": "none"}, "run_times": {"this_property": ["Our DFT code, r²SCAN single point with Bader charges (6 atoms, 726 k-points): 12 s on 4 vCPUs (AMD EPYC)."]}}